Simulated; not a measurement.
{"formula": "NiTiO3", "space_group": "R-3", "property": "the band gap in LAK, TASK, mTASK or HLE17, semilocal stand-ins for a hybrid", "method": {"name": "a meta-GGA made for gaps, starting from the crystal as relaxed in r²SCAN+U (U = 2.4 eV on Ni and 1.4 eV on Ti)", "program": "VASP 6.6.1", "settings": {"functional": "LAK"}, "run_in": "LAK", "in_general": "Each meta-GGA is self-consistent on the ground state's structure and magnetic order, without spin–orbit coupling. In our tests against measured gaps, mean errors for s–p semiconductors and wide-gap insulators were: TASK +0.1 and −0.5 eV, mTASK +0.4 and +0.5, LAK −0.2 and −2.4, HLE17 −0.3 and −1.7, and r²SCAN −0.6 and −2.5. All were low for oxides with empty d shells, and TASK averaged −0.7 in oxides and fluorides. VASP gives the levels, and our own scripts find the band edges. Any check in GPAW calls Libxc through a wrapper of our own for LAK and HLE17, and makes some of its PAW files afresh."}, "values": {"band_gap_in_LAK_in_eV": 2.69, "excess_of_the_least_direct_gap_over_the_band_gap_in_LAK_in_eV": 0.04}, "structure": {"cell": {"a": 5.042, "c": 13.797}, "sites": [["Ni", "6c", 0, 0, 0.1496], ["Ti", "6c", 0, 0, 0.356], ["O", "18f", 0.0157, 0.7015, 0.2533]], "relaxed_in": "r²SCAN+U (U = 2.4 eV on Ni and 1.4 eV on Ti)", "starting_structure": "a measured one from the Crystallography Open Database"}, "notes_on_the_results": {"notes": ["Band gap in LAK, by VASP, on the structure and in the magnetic order that r²SCAN+U gave: 2.69 eV, indirect. The least direct gap is 2.72 eV. That is in the zone of the magnetic cell, which is twice as large as the crystal's primitive cell and folds its bands.", "Band gap in r²SCAN+U itself, by our DFT code in the ground state: 3.27 eV, direct.", "Moments within atomic spheres in LAK: Ni 1.67 μB (r²SCAN+U has 1.69)."]}, "run_times": {"this_calculation": ["VASP, LAK ground state and band-edge search, including its r²SCAN start (20 atoms, 49 k-points, spin-polarised): 55 min on 16 vCPUs (AMD EPYC)."]}}